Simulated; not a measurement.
{"formula": "Li8GeO6", "space_group": "P6_3cm", "property": "piezoelectric response", "method": {"name": "r²SCAN, from the Berry phases and stresses of strained cells, the Born charges and the vibrations at Γ, at 0 K", "program": "dft", "known_error": "In our tests of r²SCAN on three crystals like wurtzite, d₃₃ was 2 to 20% from the measured one, and a soft crystal's coefficients, or those whose electrons' and atoms' parts largely cancel, can be much further off."}, "notes": ["The coefficients are the independent ones of one domain, in Voigt's notation, with x along a and y in the plane of a and b. e is for a held strain, and d for a free crystal. Both change sign in the inverted crystal.", "The remaining notes are on the crystal's structure and ground state.", "The gap in r²SCAN is typically 20 to 30% too narrow, by our tests."], "caution": "Some of these results are doubtful; see the notes after them.", "values": {"largest_longitudinal_e_C_per_m2": 0.18, "largest_longitudinal_d_pC_per_N": 1.0, "largest_shear_d_pC_per_N": 0.7, "size_of_hydrostatic_d_pC_per_N": 1.6, "largest_longitudinal_g_mV_m_per_N": 16.3, "largest_thickness_coupling_k2_percent": 0.3, "largest_shear_thickness_coupling_k2_percent": 0.0, "largest_clamped_film_e31f_C_per_m2": 0.05, "largest_harvesting_figure_GPa": 0.03, "e_C_per_m2": {"e15": -0.04, "e31": -0.1, "e33": -0.18}, "d_pC_per_N": {"d15": -0.7, "d31": -0.3, "d33": -1.0}, "elastic_constants_GPa": {"C11": 153, "C12": 46.9, "C13": 46.5, "C33": 148, "C44": 63.5}}, "structure": {"cell": {"a": 5.473, "c": 10.673}, "sites": [["Li", "4b", "1/3", "2/3", 0], ["Li", "6c", 0.3125, 0, 0.1399], ["Li", "6c", 0.3969, 0, 0.7793], ["Ge", "2a", 0, 0, 0.4108], ["O", "2a", 0, 0, 0.2427], ["O", "4b", "1/3", "2/3", 0.1911], ["O", "6c", 0.3065, 0, 0.9578]], "relaxed_in": "r²SCAN", "starting_structure": "a measured one from the Crystallography Open Database"}, "ground_state": {"method": "r²SCAN", "program": "dft", "energy_above_hull_meV_per_atom": 4, "magnetic_order": "none"}, "notes_on_the_results": {"notes": ["The longitudinal e is largest in size along c, at −0.18 C/m². Of that, +0.12 comes from the electrons with the atoms held, and −0.30 from the atoms' shifts, which follow the vibration at 680 cm⁻¹ (62% O, 26% Li and 12% Ge, by kinetic energy).", "A plate's most nearly longitudinal thickness vibration has a coupling k² of up to 0.3%, with the plate's normal along c. Along it, the static permittivity with the cell held is 7.1, and the stiffness against stretching is 148 GPa. A shear thickness vibration's k² is under 0.1% in any cut.", "In a film that its substrate holds in the plane, the transverse coefficient e₃₁,f, which is the charge on its faces for a stretch in the plane, is up to 0.05 C/m² in size, with the film's normal along any direction 20° from c. The harvesting figure e₃₁,f²/ε is under 0.1 GPa.", "In size, the largest longitudinal d is 1.0 pC/N, along c. The largest voltage coefficient g of a plate with electrodes on its faces, which is d over the free crystal's permittivity, both along its normal, is 16.3 mV m/N, along c. The largest shear coefficient of any cut is 0.7 pC/N in size, with the field along any direction normal to c, and the shear in a plane that contains the field. The hydrostatic coefficient, which is the polarisation that an equal pressure on all sides gives, is 1.6 pC/N in size. For a field along the polar axis, in whichever sense gives the larger result, the least of the three principal strain coefficients is 0.3 pC/N. That is no further from zero than its error of 0.8 pC/N, so its sign isn't settled.", "The remaining notes are on the crystal's structure and ground state.", "Learned potentials relaxed some other structures of this formula and put them higher, and DFT didn't calculate them, so one may still be lower."]}, "run_times": {"this_property": ["r²SCAN DFPT Γ-point phonons, permittivity and Born charges with their ground state (30 atoms, 75 k-points, further k-points of its own for the field's response): 2.3 min on 4 vCPUs (Intel Xeon 6975P-C).", "r²SCAN single point with Berry-phase polarisation, 5 runs (30 atoms, 75 k-points): 24 to 98 s each on 4 vCPUs, summing to 3.7 min.", "Together these used 24 vCPU-minutes."]}}